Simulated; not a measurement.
{"formula": "RuGe4P4", "space_group": "P1", "property": "elastic stiffness", "method": {"name": "r²SCAN, from the stresses under strains of about 1% with the atoms relaxed, at 0 K", "program": "dft", "known_error": "In our tests of r²SCAN on semiconductors and insulators without moments, the bulk modulus was typically 6% from the measured one (167 crystals), and the shear modulus 4%, mostly too high (57)."}, "notes": ["The constants are the independent ones, in Voigt's notation, with x along a and y in the plane of a and b.", "The first three moduli are a polycrystal's, as Hill's means of Reuss's and Voigt's bounds, and they give the sound speeds and the Debye temperature. The hydrostatic bulk modulus is a single crystal's, in the limit of zero pressure. The minimum conductivity is Cahill's estimate of what vibrations alone would carry in the same solid fully disordered, at high temperature, and isn't the crystal's.", "An elastically stable crystal can still have unstable vibrations.", "The remaining notes are on the crystal's structure and ground state.", "The gap in r²SCAN is typically 20 to 30% too narrow, by our tests."], "values": {"bulk_modulus_GPa": 113, "shear_modulus_GPa": 84.1, "young_modulus_GPa": 202, "poisson_ratio": 0.2, "elastically_stable": true, "elastic_constants_GPa": {"C11": 196, "C12": 60.2, "C13": 79.9, "C22": 237, "C23": 46.2, "C33": 211, "C44": 82.4, "C55": 108, "C66": 98.2, "C14": -6.4, "C15": 5.7, "C16": 8.9, "C24": 28.6, "C25": -16.0, "C26": -10.9, "C34": -10.9, "C35": 15.4, "C36": 4.6, "C45": 11.3, "C46": -13.4, "C56": -1.3}, "density_g_per_cm3": 5.24, "hydrostatic_bulk_modulus_GPa": 113, "bulk_modulus_bounds_GPa": [113, 113], "shear_modulus_bounds_GPa": [80.0, 88.2], "universal_anisotropy_index": 0.52, "bulk_over_shear_modulus": 1.34, "young_moduli_along_x_y_z_GPa": [155, 197, 172], "linear_compressibilities_along_x_y_z_per_TPa": [3.01, 2.92, 2.95], "longitudinal_sound_speed_km_per_s": 6.55, "transverse_sound_speed_km_per_s": 4.01, "mean_sound_speed_km_per_s": 4.42, "debye_temperature_K": 501, "minimum_lattice_thermal_conductivity_W_per_m_K": 1.2}, "structure": {"cell": {"a": 5.081, "b": 5.783, "c": 6.339, "alpha": 85.69, "beta": 68.44, "gamma": 70.76}, "sites": [["Ru", "1a", 0, 0, 0], ["Ge", "1a", 0.2368, 0.3325, 0.4289], ["Ge", "1a", 0.3567, 0.5804, 0.881], ["Ge", "1a", 0.6673, 0.7642, 0.224], ["Ge", "1a", 0.8401, 0.9642, 0.6855], ["P", "1a", 0.1535, 0.0059, 0.3098], ["P", "1a", 0.3295, 0.2116, 0.7631], ["P", "1a", 0.6307, 0.3915, 0.1179], ["P", "1a", 0.7639, 0.6296, 0.562]], "relaxed_in": "r²SCAN", "starting_structure": "a calculated one from the Alexandria database"}, "ground_state": {"method": "r²SCAN", "program": "dft", "energy_above_hull_meV_per_atom": 34, "magnetic_order": "none"}, "run_times": {"this_property": ["r²SCAN relaxation in a fixed cell for the elastic constants, 12 runs (9 atoms, 120 k-points): from 10 s to 19 s (both of those: 4 steps) on 16 vCPUs (AMD EPYC), summing to 3.0 min."]}}